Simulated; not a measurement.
{"formula": "Cs2PtBr2F4", "space_group": "I4/mmm", "property": "refractive index and optical absorption", "method": {"name": "r²SCAN+rVV10 by independent particles, moved to HSE06's gap, without excitons, local fields, phonons or spin–orbit coupling", "program": "dft", "known_error": "In our tests on 54 crystals with direct gaps over 1.2 eV, it missed the refractive index measured below the gap by 3% on average, while Abbe numbers were about a quarter too high, and absorption near the edge was often only half the measured."}, "notes": ["If p, d or f levels of Pt form a band edge, spin–orbit coupling mixes them, which can brighten a weak or forbidden transition, though not one that parity forbids, and can shrink the spread between polarisations.", "If this gap lies between the filled and the empty d levels of Pt, excitations within that shell can absorb light far below it.", "The onsets share the error of HSE06's gap. We have no test on such crystals, and in our tests on nine compounds of Pd, Pt or Ir without moments, none an oxide, fluoride or chloride, HSE06 missed the measured gap by 0.3 eV on average, either way.", "Coordinates of k are in the reciprocal axes of the conventional cell.", "The remaining notes are on the crystal's structure and ground state.", "In our tests on compounds of Rh, Ir, Pd, Pt or Au with oxygen or a halogen, the gap in r²SCAN+rVV10 was typically 30 to 50% narrower than HSE06's, which may itself be too wide.", "With spin–orbit coupling a gap in r²SCAN+rVV10 is usually too narrow, so it needn't be nearer the real one than the gap without."], "caution": "Some of these results are doubtful; see the notes after them.", "values": {"refractive_index_at_long_wavelengths": 1.9, "electronic_permittivity": 3.6, "refractive_index_at_589_nm": 2.0, "refractive_index_at_589_nm_by_polarisation": {"across c": 1.75, "along c": 2.41}, "birefringence_at_long_wavelengths": 0.489, "birefringence_at_589_nm": 0.664, "abbe_number": null, "onset_of_direct_absorption_at_1_per_μm_eV": 3.61, "onset_above_band_gap_eV": 0.94, "onset_of_direct_absorption_at_10_per_μm_eV": 3.65, "direct_absorption_at_589_nm_per_μm": 0, "efficiency_of_an_ideal_solar_cell_0.5_μm_thick_by_direct_absorption_percent": 1.8}, "structure": {"cell": {"a": 7.118, "c": 8.246}, "sites": [["Cs", "4d", 0, 0.5, 0.25], ["Pt", "2a", 0, 0, 0], ["Br", "4e", 0, 0, 0.2982], ["F", "8h", 0.1948, 0.1948, 0]], "relaxed_in": "r²SCAN+rVV10", "starting_structure": "a calculated one from the Alexandria database"}, "ground_state": {"method": "r²SCAN+rVV10", "program": "dft", "energy_above_hull_meV_per_atom": 37, "magnetic_order": "none"}, "notes_on_the_results": {"notes": ["Every transition is moved up by 0.99 eV, which makes the least direct gap 2.67 eV, as in HSE06. That is also its band gap.", "The transition across r²SCAN+rVV10's least direct gap, at the zone-boundary point k = (0, 0, 1), is forbidden or nearly so: its Kane energy 2|p|²/m is under 0.01 eV. The first transition at that point whose mean Kane energy is 1 eV or more lies 0.97 eV higher.", "Direct absorption that is under 1 per μm, but can still matter in a thick piece, begins at the least direct gap of 2.67 eV.", "Some polarisation reaches 1 per μm at 3.15 eV, but from 3.34 to 3.60 eV none does, and only at 3.97 eV do they all. By axis, it is first reached at 3.97 eV across c and 3.15 eV along c. In between, the strongest absorption falls back to 0.14 per μm, at 3.51 eV.", "Up to 10 eV, the mean ε₂, smoothed by 0.1 eV, has peaks of 8.1 at 3.8 eV, 1.7 at 7.1 eV and 6.9 at 8.1 eV.", "The mean index rises by 0.0944 from 656 to 486 nm, for an Abbe number of 10.5, which doesn't count, since the crystal absorbs at or near those wavelengths.", "Sunlight (AM1.5G) offers 4.3 mA/cm² above the band gap of 2.67 eV, of which a film 500 nm thick on a mirror, with no reflection at its front, absorbs 0.8. With only the radiative loss of a perfect absorber with that gap, a film's efficiency would be 1.8%.", "Spin–orbit coupling, which is left out, narrows the least direct gap by 0.18 eV, and may move the onsets by as much.", "A weaker band lies below the main absorption, and the onset at 1 per μm may be either's."]}, "run_times": {"this_property": ["HSE06 single point with band energies (9 atoms, 75 k-points, bands at 4 k-points): 22 s on 16 vCPUs (Intel Xeon).", "r²SCAN+rVV10 single point with independent-particle optics (9 atoms, 5×5×5 k-mesh, 84 bands, k·p interpolation between the k-points): 60 s on 4 vCPUs (Intel Xeon).", "r²SCAN+rVV10 single point with independent-particle optics (9 atoms, 5×5×5 k-mesh, 1 k-point for the optics, 21 empty bands): 21 s on 4 vCPUs (Intel Xeon).", "Together these used 11 vCPU-minutes."]}}